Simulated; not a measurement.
{"formula": "MnFeRuAl", "space_group": "F-43m", "property": "relaxed structure and formation energy", "method": {"name": "r²SCAN", "program": "dft", "known_error": "On magnetic metals in our tests, it missed measured formation enthalpies by 0.08 eV per atom and volumes by 2% on average. Its competing phases and elements may have used any of our builds. Put on one zero, their energies agreed within 0.13 meV per atom in nine of ten, but about one magnetic run in fifty ended in another state."}, "notes": ["A learned potential took the relaxation's first steps, and DFT finished it. No distortion of lower symmetry was looked for, except any that an order of spins or orbitals brings, so the crystal may be unstable against one.", "The hull is built from a list of measured and predicted phases of these elements, in the same method. Most of those were relaxed by a learned potential and then loosely by DFT, which in a few left the potential's cell as it was.", "In our tests the cohesive energies of 22 transition metals missed by 0.4 eV per atom on average, and a compound carries its elements' errors in proportion.", "The states at the Fermi level are averaged over about 0.1 eV.", "Our list of phases has no other structure of this formula, so none was compared.", "r²SCAN puts the magnetic metals Cr, Fe and Co too low in energy beside many of their compounds, so one that has been made can seem unstable, most of all where that element is among its competing phases. In our tests, the formation energies of CoSb, Co₂P, Zr₂Co, HfCo₂, FeGe, FeSi and Cr₃Si lay about 0.1 to 0.2 eV per atom above measured ones, but those of Pt's alloys with Cr or Fe (CrPt₃, FePt, FePt₃ and Fe₃Pt) lay about as far below.", "r²SCAN can give a metal moments that are too large, or that the real one lacks, and can choose the wrong order."], "caution": "Some of these results are doubtful; see the notes after them.", "values": {"formation_energy_eV_per_atom": -0.267, "energy_above_hull_meV_per_atom": 136, "cohesive_energy_eV_per_atom": 4.71, "band_gap_eV": 0.0, "states_at_fermi_level_per_eV_per_atom": 0.67, "unenhanced_sommerfeld_coefficient_mJ_per_K2_per_mol_of_atoms": 1.58, "density_g_per_cm3": 7.71, "volume_Å3_per_atom": 12.86, "magnetic_order": "antiferromagnetic", "kind_of_order_is_decided_in_this_method": true, "net_moment_μB_per_formula_unit": 0.0, "dimensions_of_bonding": 3, "is_polar": false, "nearest_neighbours_Å": {"Fe–Al": 2.56, "Mn–Fe": 2.56, "Ru–Al": 2.56}, "neighbours": {"Mn": "4 Fe at 2.56 Å, 4 Ru at 2.56 Å and 6 Al at 2.95 Å", "Fe": "4 Mn at 2.56 Å, 4 Al at 2.56 Å and 6 Ru at 2.95 Å", "Ru": "4 Al at 2.56 Å, 4 Mn at 2.56 Å and 6 Fe at 2.95 Å", "Al": "4 Fe at 2.56 Å, 4 Ru at 2.56 Å and 6 Mn at 2.95 Å"}, "lowest_mixture_of_other_formulas": [{"formula": "MnRuAl", "space_group": "P-3m1", "share_of_atoms": 0.75, "formation_energy_eV_per_atom": -0.537, "structure_is_from": "our own calculations"}, {"formula": "Fe", "share_of_atoms": 0.25}], "energy_above_that_mixture_meV_per_atom": 136}, "structure": {"cell": {"a": 5.904}, "sites": [["Mn", "4a", 0, 0, 0], ["Fe", "4c", 0.25, 0.25, 0.25], ["Ru", "4d", 0.75, 0.75, 0.75], ["Al", "4b", 0.5, 0.5, 0.5]], "relaxed_in": "r²SCAN", "before_relaxation": {"source": "a calculated one from the Open Quantum Materials Database", "space_group": "F-43m", "cell": {"a": 5.834}, "sites": [["Mn", "4a", 0, 0, 0], ["Fe", "4c", 0.25, 0.25, 0.25], ["Ru", "4d", 0.75, 0.75, 0.75], ["Al", "4b", 0.5, 0.5, 0.5]]}}, "notes_on_the_results": {"notes": ["The formation energy is relative to antiferromagnetic δ-Mn (lower in r²SCAN than its usual form), ferromagnetic bcc Fe, hcp Ru and fcc Al.", "In its magnetic order, a distortion strains the crystal by up to 1.6% and shifts atoms by up to 0.03 Å, which is averaged out in the structure that is given."]}, "run_times": {"relaxation_and_ground_state": ["The learned potential PET-OMat, first guess at the structure, which DFT may not use (4 atoms): 10 s on 4 vCPUs (AMD EPYC).", "r²SCAN single point, 3 runs (spin-polarised): from 17 s (4 atoms, 8×8×8 k-mesh, light settings) to 82 s (4 atoms, 6×6×6 k-mesh) on 4 vCPUs (Intel Xeon), summing to 2.2 min.", "r²SCAN relaxation, 2 runs (4 atoms, 9×9×9 k-mesh, spin-polarised): 15 s (7 steps) and 22 s (8 steps) on 4 vCPUs (Intel Xeon).", "r²SCAN relaxation, 2 runs (spin-polarised): 14 s (4 atoms, 16×16×16 k-mesh, 5 steps) and 16 s (8 atoms, 392 k-points, 6 steps) on 16 vCPUs (Intel Xeon).", "r²SCAN single point, 14 runs (spin-polarised): from 9 s (4 atoms, 864 k-points, light settings) to 1.7 min (16 atoms, 6×6×6 k-mesh, light settings) on 4 vCPUs (Intel Xeon), summing to 8.9 min.", "r²SCAN single point with band energies (8 atoms, 864 k-points, bands at 213 k-points, spin-polarised): 28 s on 16 vCPUs (Intel Xeon).", "Together these used 63 vCPU-minutes."]}}